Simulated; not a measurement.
{"formula": "TaCoSn", "space_group": "F-43m", "property": "spin–orbit splittings at the band edges", "method": {"name": "r²SCAN with spin–orbit coupling", "program": "dft", "known_error": "In our tests on 11 semiconductors with no atom heavier than tellurium, r²SCAN's split-off energies were typically 5% under the measured ones (in Carrier and Wei, arXiv:cond-mat/0403409), while its gaps are usually too narrow, and its spin splittings have had only one test against measurement (Sakano et al., arXiv:1205.3005)."}, "notes": ["The bands, and so the gap, were made self-consistent with spin–orbit coupling, with no atom moved.", "Coordinates of k are in the reciprocal axes of the conventional cell.", "The remaining notes are on the crystal's structure and ground state.", "In an intermetallic compound, boride, carbide or silicide of a transition metal, the gap in r²SCAN can be too wide as well as too narrow."], "structure": {"cell": {"a": 5.919}, "sites": [["Ta", "4a", 0, 0, 0], ["Co", "4c", 0.25, 0.25, 0.25], ["Sn", "4b", 0.5, 0.5, 0.5]], "relaxed_in": "r²SCAN", "starting_structure": "a calculated one from the Materials Cloud three-dimensional crystals database, as copied in the data set Massive Atomic Diversity"}, "values": {"r²SCAN_gap_without_the_coupling_eV": 1.21, "r²SCAN_gap_with_the_coupling_eV": 1.19, "valence_top_at": "near k = (0.51, 0.5, 0.49)", "conduction_bottom_at": "X", "valence_spin_splitting_meV": 4, "valence_spin_splitting_coefficient_α_eV_Å": 0.13, "conduction_spin_splitting_meV": 0, "conduction_spin_splitting_coefficient_α_eV_Å": "under 0.05"}, "ground_state": {"method": "r²SCAN", "program": "dft", "energy_above_hull_meV_per_atom": 0, "magnetic_order": "none"}, "notes_on_the_results": {"notes": ["Without the coupling, neither edge is a threefold level that lies clear of the other bands, so no split-off energy is given.", "Spins at the valence edge: the band's two branches lie 3.9 meV apart. The edge lies 0.016 Å⁻¹ from L, where time reversal makes them meet, and 1.1 meV higher than the band there. Near L they part by 2αk, with a linear coefficient α of 0.13 eV Å across [1 1 1] and next to nothing along it. The two branches carry next to no spin.", "Spins at the conduction edge: the band's two branches lie within 1 meV of each other. Near X they have no splitting that is linear in k, or one with a coefficient under 0.05 eV Å."]}, "run_times": {"this_property": ["r²SCAN+SOC single point with band energies (3 atoms, 6×6×6 k-mesh, with a search for the band edges): 13 s on 4 vCPUs (AMD EPYC)."]}}